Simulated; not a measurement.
{"formula": "Sc3AsP", "space_group": "Pmmn", "property": "relaxed structure and formation energy", "method": {"name": "r²SCAN", "program": "dft", "known_error": "On compounds other than oxides and halides in our tests, it missed measured formation enthalpies by 0.06 eV per atom and volumes by 1.6% on average. Its competing phases and elements may have used any of our builds. Put on one zero, their energies agreed within 0.13 meV per atom in nine of ten, but about one magnetic run in fifty ended in another state."}, "notes": ["A learned potential took the relaxation's first steps, and DFT finished it. No distortion of lower symmetry was looked for, except any that an order of spins or orbitals brings, so the crystal may be unstable against one.", "The hull is built from a list of measured and predicted phases of these elements, in the same method. Most of those were relaxed by a learned potential and then loosely by DFT, which in a few left the potential's cell as it was.", "In our tests the cohesive energies of 22 transition metals missed by 0.4 eV per atom on average, and a compound carries its elements' errors in proportion.", "The states at the Fermi level are averaged over about 0.1 eV.", "A label such as Sc1 counts that element's sites, in the structure's order.", "The formation energy is relative to hcp Sc (ferromagnetic in r²SCAN, unlike the real metal; the moments lower that metal by about 40 meV per Sc atom), black As (not its usual form) and black P (measured enthalpies usually start from red P or else from white P, which lies higher).", "Our list of phases has no other structure of this formula, so none was compared."], "caution": "Some of these results are doubtful; see the notes after them.", "structure": {"origin_choice": 2, "cell": {"a": 3.871, "b": 6.125, "c": 8.435}, "sites": [["Sc", "2a", 0.25, 0.25, 0.0711], ["Sc", "4e", 0.25, 0.0106, 0.67], ["As", "2b", 0.25, 0.75, 0.1537], ["P", "2a", 0.25, 0.25, 0.4056]], "relaxed_in": "r²SCAN", "before_relaxation": {"source": "a calculated one from the Alexandria database", "space_group": "P2_1/m", "cell": {"a": 6.143, "b": 3.879, "c": 8.398, "beta": 90.48}, "sites": [["Sc", "2e", 0.0098, 0.25, 0.3301], ["Sc", "2e", 0.2565, 0.25, 0.9275], ["Sc", "2e", 0.4886, 0.25, 0.3309], ["As", "2e", 0.7518, 0.25, 0.8463], ["P", "2e", 0.2498, 0.25, 0.5964]]}}, "values": {"formation_energy_eV_per_atom": -1.313, "energy_above_hull_meV_per_atom": 62, "cohesive_energy_eV_per_atom": 4.98, "band_gap_eV": 0.0, "states_at_fermi_level_per_eV_per_atom": 0.54, "unenhanced_sommerfeld_coefficient_mJ_per_K2_per_mol_of_atoms": 1.26, "density_g_per_cm3": 4.0, "volume_Å3_per_atom": 20.0, "magnetic_order": "antiferromagnetic", "kind_of_order_is_decided_in_this_method": true, "net_moment_μB_per_formula_unit": 0.0, "dimensions_of_bonding": 3, "is_polar": false, "nearest_neighbours_Å": {"Sc–P": 2.59, "Sc–As": 2.71}, "neighbours": {"Sc1": "4 As (2 at 2.71 and 2 at 3.14 Å), 1 P at 2.82 Å and 6 Sc (4 at 3.33 and 2 at 3.69 Å)", "Sc2": "3 P (2 at 2.59 and 1 at 2.67 Å), 2 As at 2.85 Å and 7 Sc at 2.93 to 3.69 Å", "As": "8 Sc (2 at 2.71, 4 at 2.85 and 2 at 3.14 Å)", "P": "7 Sc (4 at 2.59, 2 at 2.67 and 1 at 2.82 Å)"}, "lowest_mixture_of_other_formulas": [{"formula": "Sc3As2", "space_group": "Pnma", "share_of_atoms": 0.5, "formation_energy_eV_per_atom": -1.324, "structure_is_from": "the Materials Project"}, {"formula": "Sc3P2", "space_group": "Pnma", "share_of_atoms": 0.5, "formation_energy_eV_per_atom": -1.425, "structure_is_from": "the Materials Project"}], "energy_above_that_mixture_meV_per_atom": 62}, "notes_on_the_results": {"notes": ["The crystal's relaxation began in space group P2_1/m with 10 atoms in the primitive cell, and ended within 0.03 Å of the higher symmetry of space group Pmmn.", "Through its 4 As and 1 P, Sc1 shares edges with 10 Sc, and corners with 14 Sc (Sc–As/P–Sc 91 to 154°). Through its 2 As and 3 P, Sc2 shares a face with 1 Sc, edges with 8 Sc, and corners with 13 Sc (Sc–P/As–Sc 117 to 151°).", "DFT often gives a metal weak moments that the real one lacks, so this one's may not be real."]}, "run_times": {"relaxation_and_ground_state": ["The learned potential PET-MAD, first guess at the structure, which DFT may not use (10 atoms): 10 s on 4 vCPUs (AMD EPYC).", "r²SCAN single point, 2 runs (10 atoms): 19 s (168 k-points, light settings) and 60 s (48 k-points, spin-polarised) on 4 vCPUs (Intel Xeon).", "r²SCAN single point, 18 runs: from 6 s (10 atoms, 192 k-points, spin-polarised, light settings) to 51 s (20 atoms, 90 k-points, spin-polarised, light settings) on 16 vCPUs, summing to 6.3 min.", "r²SCAN relaxation, 6 runs: from 27 s (10 atoms, 192 k-points, 9 steps) to 84 s (20 atoms, 240 k-points, spin-polarised, 2 steps) on 16 vCPUs, summing to 4.4 min.", "r²SCAN single point with band energies (20 atoms, 240 k-points, bands at 301 k-points, spin-polarised): 66 s on 16 vCPUs (AMD EPYC).", "Together these used 3.2 vCPU-hours."]}}